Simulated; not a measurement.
{"formula": "CaFeF5", "space_group": "P2_1/c", "property": "vacancy", "of": {"defect": "Fe vacancy", "charge": 0}, "method": {"name": "r²SCAN+U (U = 2.5 eV on Fe) supercell, relaxed in a fixed cell", "program": "dft", "known_error": ""}, "notes": ["It is in an antiferromagnetic supercell of 84 atoms that repeats every 10.1 Å.", "With a U, the energy of elemental Fe has a shift that is fitted to measured formation enthalpies.", "In the compound the chemical potential of Fe is at most its element's, and wherever it is lower, the vacancy costs less by as much.", "Only the neutral defect was calculated, though in a crystal with a gap a charged one may cost less.", "The remaining notes are on the crystal's structure and ground state.", "In our tests on five chlorides and bromides, the gap in r²SCAN with a U was up to 1.5 eV too narrow. We have tested no fluoride, whose gap may be several eV too narrow.", "r²SCAN+U can choose the wrong magnetic order, or give one to a crystal that really has none."], "values": {"formation_energy_with_its_atom_put_in_its_element_eV": 12.28, "element_as": "Fe's fitted energy", "change_of_net_moment_muB": 4.0}, "structure": {"cell": {"a": 5.494, "b": 10.118, "c": 7.601, "beta": 109.79}, "sites": [["Ca", "4e", 0.0308, 0.02, 0.2549], ["Fe", "4e", 0.3934, 0.2457, 0.6], ["F", "4e", 0.104, 0.1196, 0.5551], ["F", "4e", 0.1434, 0.1117, 0.0037], ["F", "4e", 0.3254, 0.64, 0.3615], ["F", "4e", 0.3467, 0.2023, 0.3371], ["F", "4e", 0.3867, 0.6004, 0.8089]], "relaxed_in": "r²SCAN+U (U = 2.5 eV on Fe)", "starting_structure": "a measured one from the Crystallography Open Database"}, "ground_state": {"method": "r²SCAN+U", "program": "dft", "energy_above_hull_meV_per_atom": 15, "magnetic_order": "antiferromagnetic"}, "notes_on_the_results": {"notes": ["Relaxing moves the nearest atoms: 6 F by between 0.51 Å inwards and 0.35 Å outwards. That counts only the distance from the site, and the whole move is up to 1.67 Å. The distances that shorten by 0.4 Å or more, to under 3.6 Å, are 1 Ca–F from 4.14 to 2.43 Å, 1 F–F from 2.70 to 1.61 Å, 1 F–F from 2.64 to 1.82 Å, 1 F–F from 3.98 to 2.69 Å, 1 F–F from 3.59 to 2.72 Å, 2 F–F from 3.49 to 2.95 Å and 4 more, which may include new bonds.", "The crystal's gap in r²SCAN+U is 3.75 eV, and the vacancy leaves 2.0 empty states in it, about 2.2 eV above the valence band, and 3.0 empty states in it, about 3.0 eV above the valence band, and 1.0 empty states about 0.3 eV above the valence band.", "If Fe's charge in the crystal is +3, as was assumed, its vacancy leaves three holes. A U can hold them on single atoms, so relaxations were started with them on chosen atoms, and with none chosen. In the lowest, no single atom with a U takes up much of them. Every start ended in that state. No start put a lone hole on a single anion. Other placements may be lower.", "A learned potential (PET-OMat) gave DFT its first guess. It also pushed the atoms around this vacancy to look for other minima, and the lowest that it reached in that way led DFT to the form that counts. Such a search can miss a still lower one. Four further starting structures for DFT had a new bond between two of the vacancy's anions, or one anion moved into the empty site. Those gave no clearly lower form. Also relaxed: the same site from a starting structure with bonded anions, 0.46 eV higher (its largest move is F's 1.67 Å and its shortest new contact is F–F at 1.93 Å); the same site from a starting structure with an anion in the empty site, 0.52 eV higher (its largest move is F's 2.10 Å and its shortest new contact is F–F at 1.62 Å); the same site from its first guess, 0.55 eV higher (its largest move is F's 1.51 Å and its shortest new contact is F–F at 1.95 Å); the same site from a starting structure with an anion in the empty site, 0.65 eV higher."]}, "run_times": {"this_property": ["The learned potential PET-OMat, relaxations of a supercell with a vacancy (83 atoms, 1 defect position): 3.9 min on 16 vCPUs (AMD EPYC).", "r²SCAN+U relaxation in a fixed cell, 20 runs (6 k-points, spin-polarised): from 96 s (84 atoms, 5 steps) to 11 min (83 atoms, 37 steps) on 16 vCPUs, summing to 75 min.", "r²SCAN+U single point (28 atoms, 18 k-points, spin-polarised): 40 s on 4 vCPUs (AMD EPYC).", "r²SCAN+U single point, 2 runs (spin-polarised): 29 s (28 atoms, 48 k-points) and 94 s (83 atoms, 16 k-points) on 16 vCPUs (AMD EPYC).", "Together these used 22 vCPU-hours.", "Its runs, timed or not, include those on the perfect crystal, but not any shared ones behind its element's energy."]}}